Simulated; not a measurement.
{"property": "adsorption energy", "adsorbate": "Cu(acac)2", "adsorbate_name": "bis(acetylacetonato)copper", "adsorbate_formula": "C10H14CuO4", "surface": "bare Cu(111)", "series": ["Adsorption of compounds of Cu on bare Cu(111), changing the ligands", "Adsorption of the compounds M(acac)2 on bare Cu(111), changing the central atom M", "Adsorption of Cu(acac)2 on the metals, nitrides and oxides that meet in selective deposition, changing the surface"], "definition": "The energy of the slab with one adsorbate, less those of the relaxed clean slab and the free adsorbate, so that a negative one means binding. It has no zero-point, thermal or spin–orbit term.", "method": "Plane-wave PAW DFT, with a dipole correction and Gaussian smearing of 0.2 eV, extrapolated to none. r²SCAN+rVV10 relaxed the slabs at a cutoff of 570 eV with a shifted 2×2 mesh, and their energies are single points with a shifted 3×3 mesh. rev-vdW-DF2 and vdW-DF2 each relaxed the lowest structure and its references again, with no search of its own (so a looser form may be lower in it) and with the slab scaled to its own lattice, at 510 eV (570 for vdW-DF2). The free adsorbate is in a box, at Γ with 0.01 eV of smearing, relaxed from a conformer that the learned potential OrbMol chose. The DFT code's cutoffs are the middle of a smooth edge, and its single points have its search for lower electronic states. Its runs with the adsorbate are spin-polarised, with a free moment.", "slab": "The slab was cut from the bulk crystal, with 4 atomic layers. The lowest 2 are held at the bulk's places. Its pattern was then repeated in a wider cell. Its cell has 108 Cu, and one adsorbate on one side, which is 0.67 per nm².", "search": "The learned potential PET-MAD with D3 and another learned potential proposed poses from 240 starts and 64 further moves. DFT took a few steps in 10 trials, and went on to relax 4. The search was for the whole molecule, and didn't look for its reactions, whose products may lie much lower. Starts were put in contact, so a barrier may lie between the gas and a structure here.", "known_errors": "Against 16 measured energies of NH₃ and small organic molecules on Cu, Ag, Au and Pt, r²SCAN+rVV10 failed our check. It missed them by 0.22 eV on average (31% of their mean), always binding too strongly, and changes between like cases by 0.22 eV (42%). The other methods' errors in the energies were 11% in rev-vdW-DF2, 34% in vdW-DF2 and 55% in RPBE (4 cases). None of those adsorbates had Cu. Against the RPA on its own structures, on Cu, Ru, Mo and TiN, r²SCAN+rVV10 bound molecules more strongly by 0.42 eV on average (44%, in 38 cases), and atoms and radicals by 0.45 eV (12%, in 17). rev-vdW-DF2 did so by 21% and 13%. In 70 random cases, two searches that were at least as thorough as this one differed by over 0.05 eV in five (by up to 1.2 eV, or about 50%), and in a sixth only one of them found a minimum with the molecule whole. So a lower structure is missed in a few per cent or more. In 25 cases, 1.3 to 2 times the area moved the energy by 0.02 eV on average (1%), and 0.19 at most. On ten metallic faces two more held layers moved CO's and O's energies by 0.06 eV on average (2%), and by 0.13 at most.", "adsorption_energy_eV": {"r²SCAN+rVV10": -1.94, "rev-vdW-DF2": -1.49, "vdW-DF2": -1.06}, "agreement": "The 3 functionals agree on the sign. They span 0.88 eV, or 45% of r²SCAN+rVV10's value.", "log10_of_the_desorption_rate_per_s": {"about": "Only an estimate, which takes the binding energy for the barrier. Its prefactor of 1e16 per second is assumed, and could be off by two or three powers of ten. Each 0.1 eV of error in the energy is about another, and r²SCAN+rVV10 mostly binds too strongly, so the true rate is probably higher, and may lie outside the range. A reaction may come first.", "150 °C": {"r²SCAN+rVV10": -7, "range_over_the_functionals": [-7, 3]}, "300 °C": {"r²SCAN+rVV10": -1, "range_over_the_functionals": [-1, 7]}}, "in_r²SCAN+rVV10": {"geometry": {"about": "A bond here is a distance within 0.4 Å of the sum of two covalent radii, or 0.3 Å with H.", "binding": "Its Cu is bonded to 2 Cu of the surface; 2 of its C are each bonded to 1 Cu of the surface; 2 of its O are each bonded to 1 Cu of the surface.", "bonds_to_the_surface": {"adsorbate Cu (which had bonds to 4 O) to surface Cu": {"ang": [2.5, 2.5], "bond_index_ICOBI": [0.14, 0.14]}, "adsorbate C (which had bonds to 2 C and 1 H) to surface Cu": {"ang": [2.27, 2.27], "bond_index_ICOBI": [0.15, 0.15]}, "adsorbate O (which had bonds to 1 C and 1 Cu) to surface Cu": {"ang": [2.22, 2.23], "bond_index_ICOBI": [0.08, 0.08]}}, "height_of_its_lowest_Cu_over_the_outermost_Cu_ang": 2.09, "its_most_changed_bonds_free_and_adsorbed_ang": {"Cu–O": [[1.906, 2.08], [1.906, 2.08], [1.906, 2.002], [1.907, 2.001]], "C–C": [[1.398, 1.448], [1.398, 1.448], [1.398, 1.421], [1.398, 1.42]], "C–O": [[1.271, 1.245], [1.27, 1.245], [1.271, 1.279], [1.271, 1.278]]}, "largest_move_in_the_slab_but_for_H_ang": {"Cu": 0.19}, "shortest_distance_to_its_periodic_images_ang": 4.08}, "parts_of_the_energy_eV": {"straining_the_slab": 0.24, "straining_the_adsorbate": 1.37, "between_its_periodic_images_without_the_slab": -0.01, "joining_the_two_in_those_shapes": -3.54}, "rVV10's_term_within_the_whole_eV": -1.21, "bader_charges_e": {"net_on_the_adsorbate's_atoms": -0.44, "at_its_closest_bonds_before_and_after": {"adsorbate Cu (which had bonds to 4 O)": [1.21, 0.87], "adsorbate C (which had bonds to 2 C and 1 H)": [-0.06, -0.17], "adsorbate O (which had bonds to 1 C and 1 Cu)": [-1.18, -1.2], "surface Cu": [-0.03, -0.02]}}, "dipole_of_the_free_adsorbate_debye": 0.01, "work_function_clean_and_covered_eV": [4.94, 3.92], "d_band_centre_of_the_clean_site_from_the_fermi_level_eV": {"Cu": -2.6}, "moments_muB": {"free_adsorbate": 1.0, "clean_slab": 0.0, "slab_with_the_adsorbate": 0.34, "of_which_on_the_adsorbate_by_hirshfeld": 0.31}, "structure": {"about": "In Å, from the slab's nearest atom, with z along the outward normal.", "cell_ang": [[13.081, 0.0, 0.0], [-6.541, 11.329, 0.0], [0.0, 0.0, 30.0]], "adsorbate": ["Cu 1.05 -1.90 2.02", "C 4.88 -0.21 3.22", "C 3.82 -1.18 2.77", "O 2.63 -0.83 2.85", "C 4.27 -2.50 2.38", "C 3.39 -3.62 2.47", "C 3.91 -4.93 2.97", "O 2.14 -3.57 2.22", "H 4.58 0.81 2.97", "H 4.96 -0.27 4.31", "H 5.85 -0.43 2.78", "H 5.31 -2.71 2.61", "H 4.98 -5.05 2.78", "H 3.35 -5.76 2.54", "H 3.76 -4.95 4.06", "C -1.81 1.13 2.96", "C -1.29 -0.18 2.46", "O -0.04 -0.23 2.21", "C -2.17 -1.29 2.37", "C -1.72 -2.61 2.77", "C -2.78 -3.59 3.21", "O -0.53 -2.97 2.85", "H -1.65 1.15 4.05", "H -1.25 1.96 2.53", "H -2.88 1.26 2.77", "H -3.21 -1.08 2.60", "H -3.75 -3.37 2.78", "H -2.86 -3.53 4.30", "H -2.48 -4.60 2.96"], "nearest_atoms_of_the_slab": ["Cu 0.00 0.00 0.00", "Cu 2.09 -3.79 0.00", "Cu -2.27 -1.29 0.11", "Cu 4.37 -2.51 0.11", "Cu 2.15 -1.25 -0.13", "Cu -0.06 -2.56 -0.12", "Cu -2.24 1.27 -0.12", "Cu 4.33 -5.07 -0.11", "Cu -0.04 2.53 -0.09", "Cu 2.13 -6.32 -0.09", "Cu 6.52 -1.25 -0.08", "Cu -4.43 -2.54 -0.09", "Cu -4.42 0.00 -0.08", "Cu 6.51 -3.81 -0.09", "Cu -2.24 -3.82 -0.11", "Cu 4.34 0.02 -0.11", "Cu -2.23 3.76 -0.09", "Cu -4.41 -5.06 -0.07", "Cu 6.50 1.26 -0.07", "Cu 6.50 -6.31 -0.07", "Cu -4.41 2.51 -0.08", "Cu -2.23 -6.32 -0.08", "Cu 4.32 2.52 -0.07", "Cu 2.16 1.28 -0.08", "Cu -0.07 -5.08 -0.08"]}}, "as_the_other_functionals_relaxed_it": {"rev-vdW-DF2": {"lattice_longer_by_percent": 1.3, "bond_from_its_Cu_to_Cu_ang": 2.53}, "vdW-DF2": {"lattice_longer_by_percent": 5.4, "binding": "No atom of it is within bonding distance of the surface, and it has no ordinary hydrogen bond.", "distance_from_its_Cu_to_Cu_ang": 3.48}}, "orbital_levels_from_the_vacuum_eV": {"about": "An empty level within 1.2 eV of the vacuum is left out.", "r²SCAN+rVV10": {"free_adsorbate": {"highest_filled": -4.84, "lowest_empty": -2.96}}}, "runs_below": "They are those on the slab with its adsorbate, and any that ran out of memory. The references' had like inputs, and are left out with their warnings. The first steps were stopped after six on purpose, which the DFT code can call a failure.", "run_times": ["relaxations with a learned potential, and not DFT (137 atoms): 54 s on one shared H100.", "search for poses with the learned potential PET-MAD-S 1.6.0 and D3 (137 atoms): 2,739 s on 16 vCPUs (AMD EPYC).", "r²SCAN+rVV10 first steps from several poses in the DFT code, 3 runs (137 atoms): 1,592 to 3,469 s each on 16 vCPUs (AMD EPYC).", "r²SCAN+rVV10 relaxation, 4 runs (137 atoms): 1,298 to 2,683 s each on 16 vCPUs (AMD EPYC).", "r²SCAN+rVV10 single point (137 atoms): 1,990 s on 32 vCPUs (Intel Xeon).", "rev-vdW-DF2 relaxation (137 atoms): 1,230 s on 16 vCPUs (AMD EPYC).", "rev-vdW-DF2 single point (137 atoms): 66 s on 32 vCPUs (AMD EPYC).", "vdW-DF2 relaxation (137 atoms): 2,649 s on 16 vCPUs (AMD EPYC).", "vdW-DF2 single point (137 atoms): 386 s on 60 vCPUs (AMD EPYC)."]}